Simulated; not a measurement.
{"material": "amorphous Al₀.₈Zn₀.₂O₁.₄ on 4H-SiC", "family": "amorphous insulators on GaN and silicon carbide", "design": {"channel": "4H-SiC", "host": "Al", "guest": "Zn", "share": 0.2, "nitrogen": 0}, "what": "one periodic stack of amorphous Al₀.₈Zn₀.₂O₁.₄ and 4H-SiC(0001), with two interfaces", "formula": "Al40Zn10C120H24O82Si120", "method": "Quenched from the melt with the learned potential PET-MAD, and partly relaxed in r²SCAN with the channel's inner planes held. The barriers use this stack's line-up, HSE06 edges for the channel, and dielectric-dependent PBE0 edges for the vibrating glass. The channel is two mirrored halves, whose backs are capped with hydrogen and face each other across a gap.", "check_against_measurements": {"summary": "Barriers for holes were compared with 18 photoemission values from three groups, mostly of simple oxides on GaN. A change of insulator within one group's values was 0.63 eV off, against 1.03 eV for predicting no change, but among the metal oxides alone it was hardly better than predicting no change. Barriers for electrons failed the same check (1.6 eV off, no better than no change), and oxynitrides, the interface's own dipole and the other properties are unchecked.", "properties": {"barrier for holes": {"bar": "missed, with an error in a change of 0.63 eV, where 0.5 was allowed and predicting no change gives 1.03", "least_change_taken_as_resolved": "0.65 eV"}}, "failed": {"barrier for electrons": "an error in a change of 1.63 eV, against a bar of 0.50 and 1.60 for predicting no change"}}, "known_limit": "Against 12 measured cases on GaN and SiC, ten of this method's conduction edges were within about 0.8 eV, as often high as low. MgO's was about 3 eV too low, and that of an oxide of Al and Ti 1.5 eV too high. So a change in the barrier for electrons between insulators was no better than predicting none.", "caveats": ["By our own rule, a cell is partly crystallised if its cations' strongest Bragg peak is over half a perfect crystal's. Glassy ones have 0.15 to 0.4 of it, and some lie between.", "The hybrid's gaps of these glasses can miss those of real films by about 2 eV either way. Silica's is 9.9 eV against a measured 8.9 (Afanas'ev and Stesmans, 2000), and MgO's barriers on GaN are 2.3 eV for holes and 0.1 for electrons, against a measured 1.2 and 2.8 (Supardan and colleagues, 2019)."], "against_photoemission": "This very pair wasn't compared. In the check's Al₂O₃ on 4H-SiC, the insulator's conduction edge over the channel's valence edge is 0.82 eV below one group's measured value, and the barrier for holes is 0.71 eV above one group's measured value. This design may miss by another amount.", "quench_ps": 14.1, "partly_crystallised": false, "strongest_bragg_peak_of_the_cations": 0.269, "barriers_ev": {"electrons": 0.076, "holes": 3.238}, "r2scan_gap_at_one_k_point_ev": 2.965, "largest_force_left_ev_angstrom": 0.109, "structure_from_learned_potential": {"lattice_angstrom": [[9.228, 5.328, 0.0], [-9.228, 5.328, 0.0], [0.0, 0.0, 46.326]], "sites_fractional": [["Si", 0.0054, 0.5033, 0.5928], ["Si", 0.1651, 0.8337, 0.5914], ["Si", 0.005, 0.0026, 0.592], ["Si", 0.1682, 0.3344, 0.5914], ["Si", 0.3357, 0.6748, 0.5904], ["Si", 0.3351, 0.1736, 0.5919], ["Si", 0.5008, 0.5038, 0.5907], ["Si", 0.6665, 0.8333, 0.5925], ["Si", 0.5047, 0.0037, 0.5912], ["Si", 0.6639, 0.334, 0.5908], ["Si", 0.8363, 0.6698, 0.5918], ["Si", 0.8328, 0.1724, 0.5924], ["C", 0.1673, 0.6693, 0.5775], ["C", 0.3348, 0.0034, 0.5795], ["C", 0.1682, 0.169, 0.5776], ["C", 0.3338, 0.5044, 0.5782], ["C", 0.5037, 0.8375, 0.5775], ["C", 0.5003, 0.3371, 0.5773], ["C", 0.669, 0.6692, 0.5782], ["C", 0.8348, 0.0029, 0.5801], ["C", 0.6673, 0.1698, 0.5773], ["C", 0.8355, 0.5011, 0.5793], ["C", 0.0007, 0.8354, 0.5776], ["C", 0.0017, 0.3357, 0.5786], ["Si", 0.1663, 0.6667, 0.537], ["Si", 0.3335, 0.0007, 0.5377], ["Si", 0.1668, 0.1669, 0.5371], ["Si", 0.3331, 0.5006, 0.5372], ["Si", 0.5009, 0.8341, 0.537], ["Si", 0.4998, 0.3338, 0.5369], ["Si", 0.6672, 0.6673, 0.5373], ["Si", 0.8335, 0.0005, 0.5381], ["Si", 0.6668, 0.1671, 0.537], ["Si", 0.8339, 0.5002, 0.5377], ["Si", 0.9999, 0.8336, 0.5371], ["Si", 0.0001, 0.3337, 0.5376], ["C", 0.1667, 0.5, 0.5237], ["C", 0.3333, 0.8333, 0.5237], ["C", 0.1667, 1.0, 0.5237], ["C", 0.3333, 0.3333, 0.5237], ["C", 0.5, 0.6667, 0.5237], ["C", 0.5, 0.1667, 0.5237], ["C", 0.6667, 0.5, 0.5237], ["C", 0.8333, 0.8333, 0.5237], ["C", 0.6667, 1.0, 0.5237], ["C", 0.8333, 0.3333, 0.5237], ["C", 0.0, 0.6667, 0.5237], ["C", 0.0, 0.1667, 0.5237], ["Si", 0.1667, 0.5, 0.4829], ["Si", 0.3333, 0.8333, 0.4829], ["Si", 0.1667, 1.0, 0.4829], ["Si", 0.3333, 0.3333, 0.4829], ["Si", 0.5, 0.6667, 0.4829], ["Si", 0.5, 0.1667, 0.4829], ["Si", 0.6667, 0.5, 0.4829], ["Si", 0.8333, 0.8333, 0.4829], ["Si", 0.6667, 1.0, 0.4829], ["Si", 0.8333, 0.3333, 0.4829], ["Si", 0.0, 0.6667, 0.4829], ["Si", 0.0, 0.1667, 0.4829], ["C", 0.1667, 0.6667, 0.4692], ["C", 0.3333, 0.0, 0.4692], ["C", 0.1667, 0.1667, 0.4692], ["C", 0.3333, 0.5, 0.4692], ["C", 0.5, 0.8333, 0.4692], ["C", 0.5, 0.3333, 0.4692], ["C", 0.6667, 0.6667, 0.4692], ["C", 0.8333, 0.0, 0.4692], ["C", 0.6667, 0.1667, 0.4692], ["C", 0.8333, 0.5, 0.4692], ["C", 0.0, 0.8333, 0.4692], ["C", 0.0, 0.3333, 0.4692], ["Si", 0.1667, 0.6667, 0.4285], ["Si", 0.3333, 0.0, 0.4285], ["Si", 0.1667, 0.1667, 0.4285], ["Si", 0.3333, 0.5, 0.4285], ["Si", 0.5, 0.8333, 0.4285], ["Si", 0.5, 0.3333, 0.4285], ["Si", 0.6667, 0.6667, 0.4285], ["Si", 0.8333, 0.0, 0.4285], ["Si", 0.6667, 0.1667, 0.4285], ["Si", 0.8333, 0.5, 0.4285], ["Si", 0.0, 0.8333, 0.4285], ["Si", 0.0, 0.3333, 0.4285], ["C", 1.0, 0.5, 0.415], ["C", 0.1667, 0.8333, 0.415], ["C", 0.0, 0.0, 0.415], ["C", 0.1667, 0.3333, 0.415], ["C", 0.3333, 0.6667, 0.415], ["C", 0.3333, 0.1667, 0.415], ["C", 0.5, 0.5, 0.415], ["C", 0.6667, 0.8333, 0.415], ["C", 0.5, 1.0, 0.415], ["C", 0.6667, 0.3333, 0.415], ["C", 0.8333, 0.6667, 0.415], ["C", 0.8333, 0.1667, 0.415], ["Si", 1.0, 0.5, 0.3741], ["Si", 0.1667, 0.8333, 0.3741], ["Si", 0.0, 0.0, 0.3741], ["Si", 0.1667, 0.3333, 0.3741], ["Si", 0.3333, 0.6667, 0.3741], ["Si", 0.3333, 0.1667, 0.3741], ["Si", 0.5, 0.5, 0.3741], ["Si", 0.6667, 0.8333, 0.3741], ["Si", 0.5, 1.0, 0.3741], ["Si", 0.6667, 0.3333, 0.3741], ["Si", 0.8333, 0.6667, 0.3741], ["Si", 0.8333, 0.1667, 0.3741], ["C", 0.1667, 0.6667, 0.3605], ["C", 0.3333, 0.0, 0.3605], ["C", 0.1667, 0.1667, 0.3605], ["C", 0.3333, 0.5, 0.3605], ["C", 0.5, 0.8333, 0.3605], ["C", 0.5, 0.3333, 0.3605], ["C", 0.6667, 0.6667, 0.3605], ["C", 0.8333, 0.0, 0.3605], ["C", 0.6667, 0.1667, 0.3605], ["C", 0.8333, 0.5, 0.3605], ["C", 0.0, 0.8333, 0.3605], ["C", 0.0, 0.3333, 0.3605], ["H", 0.1667, 0.6667, 0.3374], ["H", 0.3333, 0.0, 0.3374], ["H", 0.1667, 0.1667, 0.3374], ["H", 0.3333, 0.5, 0.3374], ["H", 0.5, 0.8333, 0.3374], ["H", 0.5, 0.3333, 0.3374], ["H", 0.6667, 0.6667, 0.3374], ["H", 0.8333, 0.0, 0.3374], ["H", 0.6667, 0.1667, 0.3374], ["H", 0.8333, 0.5, 0.3374], ["H", 0.0, 0.8333, 0.3374], ["H", 0.0, 0.3333, 0.3374], ["Si", 0.9982, 0.5039, 0.9985], ["Si", 0.1712, 0.8372, 0.9985], ["Si", 0.0016, 0.9988, 0.9986], ["Si", 0.1682, 0.3361, 0.0011], ["Si", 0.3374, 0.67, 0.9986], ["Si", 0.3354, 0.1683, 0.9998], ["Si", 0.5013, 0.5033, 0.0019], ["Si", 0.6703, 0.8387, 0.0005], ["Si", 0.5051, 0.0063, 0.9983], ["Si", 0.6718, 0.3376, 0.0012], ["Si", 0.8339, 0.6683, 0.0012], ["Si", 0.8353, 0.1682, 0.0003], ["C", 0.1684, 0.6672, 0.0119], ["C", 0.3376, 0.0033, 0.0128], ["C", 0.1668, 0.167, 0.0132], ["C", 0.3345, 0.5026, 0.0143], ["C", 0.5019, 0.8378, 0.013], ["C", 0.5031, 0.3362, 0.0135], ["C", 0.6676, 0.6698, 0.014], ["C", 0.8376, 0.0035, 0.0131], ["C", 0.6704, 0.1699, 0.0139], ["C", 0.8357, 0.5033, 0.0144], ["C", 0.002, 0.835, 0.0134], ["C", 0.0009, 0.3371, 0.0125], ["Si", 0.1669, 0.6666, 0.0534], ["Si", 0.3341, 0.0004, 0.0538], ["Si", 0.1664, 0.1661, 0.0541], ["Si", 0.3334, 0.5007, 0.0547], ["Si", 0.4999, 0.8343, 0.0539], ["Si", 0.5004, 0.3336, 0.0545], ["Si", 0.6667, 0.6672, 0.0547], ["Si", 0.8343, 0.0007, 0.0542], ["Si", 0.667, 0.1668, 0.0544], ["Si", 0.8342, 0.5006, 0.0547], ["Si", 0.0007, 0.834, 0.0541], ["Si", 0.0, 0.3343, 0.0541], ["C", 0.1667, 0.5, 0.0678], ["C", 0.3333, 0.8333, 0.0678], ["C", 0.1667, 1.0, 0.0678], ["C", 0.3333, 0.3333, 0.0678], ["C", 0.5, 0.6667, 0.0678], ["C", 0.5, 0.1667, 0.0678], ["C", 0.6667, 0.5, 0.0678], ["C", 0.8333, 0.8333, 0.0678], ["C", 0.6667, 1.0, 0.0678], ["C", 0.8333, 0.3333, 0.0678], ["C", 0.0, 0.6667, 0.0678], ["C", 0.0, 0.1667, 0.0678], ["Si", 0.1667, 0.5, 0.1087], ["Si", 0.3333, 0.8333, 0.1087], ["Si", 0.1667, 1.0, 0.1087], ["Si", 0.3333, 0.3333, 0.1087], ["Si", 0.5, 0.6667, 0.1087], ["Si", 0.5, 0.1667, 0.1087], ["Si", 0.6667, 0.5, 0.1087], ["Si", 0.8333, 0.8333, 0.1087], ["Si", 0.6667, 1.0, 0.1087], ["Si", 0.8333, 0.3333, 0.1087], ["Si", 0.0, 0.6667, 0.1087], ["Si", 0.0, 0.1667, 0.1087], ["C", 0.1667, 0.6667, 0.1223], ["C", 0.3333, 0.0, 0.1223], ["C", 0.1667, 0.1667, 0.1223], ["C", 0.3333, 0.5, 0.1223], ["C", 0.5, 0.8333, 0.1223], ["C", 0.5, 0.3333, 0.1223], ["C", 0.6667, 0.6667, 0.1223], ["C", 0.8333, 0.0, 0.1223], ["C", 0.6667, 0.1667, 0.1223], ["C", 0.8333, 0.5, 0.1223], ["C", 0.0, 0.8333, 0.1223], ["C", 0.0, 0.3333, 0.1223], ["Si", 0.1667, 0.6667, 0.1631], ["Si", 0.3333, 0.0, 0.1631], ["Si", 0.1667, 0.1667, 0.1631], ["Si", 0.3333, 0.5, 0.1631], ["Si", 0.5, 0.8333, 0.1631], ["Si", 0.5, 0.3333, 0.1631], ["Si", 0.6667, 0.6667, 0.1631], ["Si", 0.8333, 0.0, 0.1631], ["Si", 0.6667, 0.1667, 0.1631], ["Si", 0.8333, 0.5, 0.1631], ["Si", 0.0, 0.8333, 0.1631], ["Si", 0.0, 0.3333, 0.1631], ["C", 1.0, 0.5, 0.1765], ["C", 0.1667, 0.8333, 0.1765], ["C", 0.0, 0.0, 0.1765], ["C", 0.1667, 0.3333, 0.1765], ["C", 0.3333, 0.6667, 0.1765], ["C", 0.3333, 0.1667, 0.1765], ["C", 0.5, 0.5, 0.1765], ["C", 0.6667, 0.8333, 0.1765], ["C", 0.5, 1.0, 0.1765], ["C", 0.6667, 0.3333, 0.1765], ["C", 0.8333, 0.6667, 0.1765], ["C", 0.8333, 0.1667, 0.1765], ["Si", 1.0, 0.5, 0.2174], ["Si", 0.1667, 0.8333, 0.2174], ["Si", 0.0, 0.0, 0.2174], ["Si", 0.1667, 0.3333, 0.2174], ["Si", 0.3333, 0.6667, 0.2174], ["Si", 0.3333, 0.1667, 0.2174], ["Si", 0.5, 0.5, 0.2174], ["Si", 0.6667, 0.8333, 0.2174], ["Si", 0.5, 1.0, 0.2174], ["Si", 0.6667, 0.3333, 0.2174], ["Si", 0.8333, 0.6667, 0.2174], ["Si", 0.8333, 0.1667, 0.2174], ["C", 0.1667, 0.6667, 0.231], ["C", 0.3333, 0.0, 0.231], ["C", 0.1667, 0.1667, 0.231], ["C", 0.3333, 0.5, 0.231], ["C", 0.5, 0.8333, 0.231], ["C", 0.5, 0.3333, 0.231], ["C", 0.6667, 0.6667, 0.231], ["C", 0.8333, 0.0, 0.231], ["C", 0.6667, 0.1667, 0.231], ["C", 0.8333, 0.5, 0.231], ["C", 0.0, 0.8333, 0.231], ["C", 0.0, 0.3333, 0.231], ["H", 0.1667, 0.6667, 0.2541], ["H", 0.3333, 0.0, 0.2541], ["H", 0.1667, 0.1667, 0.2541], ["H", 0.3333, 0.5, 0.2541], ["H", 0.5, 0.8333, 0.2541], ["H", 0.5, 0.3333, 0.2541], ["H", 0.6667, 0.6667, 0.2541], ["H", 0.8333, 0.0, 0.2541], ["H", 0.6667, 0.1667, 0.2541], ["H", 0.8333, 0.5, 0.2541], ["H", 0.0, 0.8333, 0.2541], ["H", 0.0, 0.3333, 0.2541], ["Al", 0.331, 0.336, 0.9521], ["O", 0.0262, 0.6896, 0.6711], ["Al", 0.8073, 0.515, 0.9418], ["O", 0.5308, 0.0339, 0.9636], ["Al", 0.7673, 0.099, 0.8223], ["O", 0.5095, 0.071, 0.7693], ["O", 0.9389, 0.6586, 0.9161], ["O", 0.4984, 0.5021, 0.6264], ["O", 0.9191, 0.7441, 0.742], ["O", 0.6406, 0.5068, 0.6685], ["O", 0.7135, 0.4044, 0.7684], ["Al", 0.9885, 0.9994, 0.8033], ["O", 0.234, 0.2531, 0.7317], ["Al", 0.6654, 0.1721, 0.6495], ["O", 0.1864, 0.6271, 0.7249], ["O", 0.0255, 0.5129, 0.6284], ["O", 0.3175, 0.8892, 0.8143], ["Zn", 0.0903, 0.8739, 0.7637], ["Al", 0.4067, 0.5521, 0.8527], ["O", 0.8962, 0.9559, 0.7719], ["O", 0.113, 0.2022, 0.8646], ["Al", 0.6655, 0.3131, 0.7025], ["O", 0.7757, 0.9423, 0.7192], ["O", 0.1774, 0.341, 0.9653], ["Al", 0.5335, 0.4942, 0.9062], ["O", 0.6051, 0.9517, 0.8148], ["Al", 0.1444, 0.5461, 0.8587], ["O", 0.842, 0.7059, 0.8655], ["O", 0.7555, 0.2547, 0.9149], ["O", 0.6371, 0.5425, 0.815], ["O", 0.6467, 0.8156, 0.6281], ["O", 0.3397, 0.1989, 0.6273], ["O", 0.2637, 0.0765, 0.769], ["O", 0.2089, 0.5571, 0.6726], ["O", 0.0546, 0.8771, 0.8079], ["O", 0.2401, 0.8186, 0.7616], ["O", 0.4562, 0.2232, 0.8133], ["O", 0.5055, 0.703, 0.6724], ["O", 0.855, 0.9733, 0.8982], ["Al", 0.379, 0.3873, 0.7084], ["O", 0.812, 0.1785, 0.8589], ["O", 0.1269, 0.4247, 0.7694], ["O", 0.6407, 0.3189, 0.6263], ["Zn", 0.0132, 0.3733, 0.9402], ["Al", 0.6783, 0.184, 0.948], ["O", 0.4982, 0.3196, 0.7208], ["O", 0.0344, 0.185, 0.6718], ["O", 0.3602, 0.6758, 0.8389], ["O", 0.6578, 0.658, 0.7512], ["Al", 0.9386, 0.6133, 0.8788], ["O", 0.9737, 0.4965, 0.9624], ["O", 0.4867, 0.5049, 0.9652], ["O", 0.3963, 0.5517, 0.722], ["Al", 0.3399, 0.1651, 0.7364], ["O", 0.3419, 0.8438, 0.6702], ["O", 0.2595, 0.4931, 0.8778], ["O", 0.3439, 0.4037, 0.8293], ["O", 0.8216, 0.191, 0.6273], ["Al", 0.8115, 0.8383, 0.7442], ["O", 0.1753, 0.0085, 0.6691], ["Zn", 0.3308, 0.5069, 0.6492], ["Zn", 0.8318, 0.5212, 0.6575], ["O", 0.5448, 0.5317, 0.8688], ["Al", 0.3388, 0.0104, 0.6783], ["Al", 0.6533, 0.0026, 0.7111], ["Al", 0.3452, 0.672, 0.7007], ["Al", 0.4331, 0.8087, 0.8114], ["O", 0.8279, 0.6561, 0.9659], ["O", 0.9929, 0.9848, 0.9629], ["O", 0.5712, 0.6718, 0.9154], ["Al", 0.1251, 0.7651, 0.8176], ["Zn", 0.0118, 0.6175, 0.7103], ["O", 0.6705, 0.8332, 0.9654], ["Al", 0.176, 0.6822, 0.6501], ["Zn", 0.9921, 0.3287, 0.655], ["O", 0.7915, 0.3254, 0.6727], ["O", 0.3947, 0.6939, 0.7774], ["O", 0.8943, 0.0351, 0.8312], ["Zn", 0.905, 0.0604, 0.937], ["O", 0.3396, 0.6963, 0.6259], ["O", 0.5263, 0.0068, 0.6267], ["O", 0.6901, 0.3416, 0.9654], ["Al", 0.4759, 0.3901, 0.8062], ["Al", 0.0116, 0.842, 0.6514], ["O", 0.684, 0.1774, 0.7265], ["O", 0.1491, 0.8157, 0.6266], ["Al", 0.6664, 0.6854, 0.6562], ["Al", 0.6994, 0.5479, 0.8492], ["Al", 0.9178, 0.0929, 0.8692], ["O", 0.0329, 0.2487, 0.9146], ["O", 0.3472, 0.3592, 0.9144], ["Al", 0.2058, 0.3103, 0.7666], ["O", 0.8231, 0.2431, 0.794], ["O", 0.1721, 0.3274, 0.6269], ["Al", 0.76, 0.5572, 0.7473], ["O", 0.1212, 0.1941, 0.7978], ["O", 0.3397, 0.022, 0.717], ["Al", 0.3788, 0.0616, 0.7959], ["O", 0.5121, 0.186, 0.6719], ["O", 0.3596, 0.6691, 0.9636], ["O", 0.8312, 0.169, 0.9637], ["O", 0.4784, 0.8572, 0.7221], ["Al", 0.5205, 0.6861, 0.9502], ["O", 0.6484, 0.0156, 0.673], ["O", 0.398, 0.424, 0.7741], ["O", 0.9991, 0.4718, 0.8852], ["Al", 0.2046, 0.6335, 0.7634], ["Al", 0.4729, 0.6002, 0.7579], ["Al", 0.1721, 0.1692, 0.6514], ["O", 0.8449, 0.8172, 0.6703], ["Al", 0.5, 0.3449, 0.6492], ["Al", 0.5101, 0.8529, 0.6506], ["O", 0.8007, 0.491, 0.7156], ["Al", 0.395, 0.934, 0.7425], ["O", 0.1745, 0.8433, 0.9643], ["O", 0.0308, 0.0036, 0.6271], ["Zn", 0.0123, 0.8164, 0.9446], ["Al", 0.0007, 0.4112, 0.7967], ["Zn", 0.8849, 0.0038, 0.682], ["Zn", 0.7648, 0.7703, 0.8958], ["Al", 0.1896, 0.3233, 0.8946], ["O", 0.0903, 0.6808, 0.8519], ["O", 0.0701, 0.6044, 0.7936], ["O", 0.0771, 0.4033, 0.8303], ["O", 0.3425, 0.3351, 0.6718], ["Al", 0.6873, 0.2308, 0.7654], ["O", 0.34, 0.1908, 0.965], ["O", 0.7748, 0.4423, 0.8621], ["O", 0.8429, 0.6802, 0.6272], ["Al", 0.8172, 0.3209, 0.8806], ["O", 0.66, 0.4598, 0.9186], ["Al", 0.1583, 0.2906, 0.8306]]}, "structure_after_r2scan": {"lattice_angstrom": [[9.228, 5.328, 0.0], [-9.228, 5.328, 0.0], [0.0, 0.0, 46.326]], "sites_fractional": [["Si", 0.0021, 0.4992, 0.5926], ["Si", 0.1619, 0.8293, 0.5914], ["Si", 0.0023, 0.9984, 0.592], ["Si", 0.1652, 0.3299, 0.5915], ["Si", 0.3328, 0.6707, 0.5903], ["Si", 0.3325, 0.169, 0.5917], ["Si", 0.4989, 0.4999, 0.5907], ["Si", 0.6634, 0.8289, 0.5924], ["Si", 0.5021, 0.9992, 0.5911], ["Si", 0.6614, 0.3295, 0.5909], ["Si", 0.8327, 0.666, 0.5916], ["Si", 0.8305, 0.1681, 0.5924], ["C", 0.1649, 0.6657, 0.5774], ["C", 0.3324, 0.9993, 0.5796], ["C", 0.1658, 0.1653, 0.5776], ["C", 0.3315, 0.5006, 0.5785], ["C", 0.501, 0.8336, 0.5774], ["C", 0.4983, 0.3335, 0.5773], ["C", 0.6663, 0.6657, 0.578], ["C", 0.8325, 0.9991, 0.5802], ["C", 0.6652, 0.1661, 0.5773], ["C", 0.8327, 0.4977, 0.5793], ["C", 0.9981, 0.8318, 0.5776], ["C", 0.9994, 0.3321, 0.5786], ["Si", 0.166, 0.6662, 0.5371], ["Si", 0.333, 0.9999, 0.5378], ["Si", 0.1664, 0.1662, 0.5372], ["Si", 0.3327, 0.5, 0.5373], ["Si", 0.5005, 0.8335, 0.537], ["Si", 0.4996, 0.3332, 0.537], ["Si", 0.6668, 0.6667, 0.5373], ["Si", 0.8331, 0.9997, 0.5381], ["Si", 0.6664, 0.1665, 0.537], ["Si", 0.8334, 0.4995, 0.5377], ["Si", 0.9996, 0.833, 0.5372], ["Si", 0.9998, 0.3331, 0.5376], ["C", 0.1667, 0.5, 0.5237], ["C", 0.3333, 0.8333, 0.5237], ["C", 0.1667, 1.0, 0.5237], ["C", 0.3333, 0.3333, 0.5237], ["C", 0.5, 0.6667, 0.5237], ["C", 0.5, 0.1667, 0.5237], ["C", 0.6667, 0.5, 0.5237], ["C", 0.8333, 0.8333, 0.5237], ["C", 0.6667, 1.0, 0.5237], ["C", 0.8333, 0.3333, 0.5237], ["C", 0.0, 0.6667, 0.5237], ["C", 0.0, 0.1667, 0.5237], ["Si", 0.1667, 0.5, 0.4829], ["Si", 0.3333, 0.8333, 0.4829], ["Si", 0.1667, 1.0, 0.4829], ["Si", 0.3333, 0.3333, 0.4829], ["Si", 0.5, 0.6667, 0.4829], ["Si", 0.5, 0.1667, 0.4829], ["Si", 0.6667, 0.5, 0.4829], ["Si", 0.8333, 0.8333, 0.4829], ["Si", 0.6667, 1.0, 0.4829], ["Si", 0.8333, 0.3333, 0.4829], ["Si", 0.0, 0.6667, 0.4829], ["Si", 0.0, 0.1667, 0.4829], ["C", 0.1667, 0.6667, 0.4692], ["C", 0.3333, 0.0, 0.4692], ["C", 0.1667, 0.1667, 0.4692], ["C", 0.3333, 0.5, 0.4692], ["C", 0.5, 0.8333, 0.4692], ["C", 0.5, 0.3333, 0.4692], ["C", 0.6667, 0.6667, 0.4692], ["C", 0.8333, 0.0, 0.4692], ["C", 0.6667, 0.1667, 0.4692], ["C", 0.8333, 0.5, 0.4692], ["C", 0.0, 0.8333, 0.4692], ["C", 0.0, 0.3333, 0.4692], ["Si", 0.1667, 0.6667, 0.4285], ["Si", 0.3333, 0.0, 0.4285], ["Si", 0.1667, 0.1667, 0.4285], ["Si", 0.3333, 0.5, 0.4285], ["Si", 0.5, 0.8333, 0.4285], ["Si", 0.5, 0.3333, 0.4285], ["Si", 0.6667, 0.6667, 0.4285], ["Si", 0.8333, 0.0, 0.4285], ["Si", 0.6667, 0.1667, 0.4285], ["Si", 0.8333, 0.5, 0.4285], ["Si", 0.0, 0.8333, 0.4285], ["Si", 0.0, 0.3333, 0.4285], ["C", 1.0, 0.5, 0.415], ["C", 0.1667, 0.8333, 0.415], ["C", 0.0, 0.0, 0.415], ["C", 0.1667, 0.3333, 0.415], ["C", 0.3333, 0.6667, 0.415], ["C", 0.3333, 0.1667, 0.415], ["C", 0.5, 0.5, 0.415], ["C", 0.6667, 0.8333, 0.415], ["C", 0.5, 1.0, 0.415], ["C", 0.6667, 0.3333, 0.415], ["C", 0.8333, 0.6667, 0.415], ["C", 0.8333, 0.1667, 0.415], ["Si", 1.0, 0.5, 0.3741], ["Si", 0.1667, 0.8333, 0.3741], ["Si", 0.0, 0.0, 0.3741], ["Si", 0.1667, 0.3333, 0.3741], ["Si", 0.3333, 0.6667, 0.3741], ["Si", 0.3333, 0.1667, 0.3741], ["Si", 0.5, 0.5, 0.3741], ["Si", 0.6667, 0.8333, 0.3741], ["Si", 0.5, 1.0, 0.3741], ["Si", 0.6667, 0.3333, 0.3741], ["Si", 0.8333, 0.6667, 0.3741], ["Si", 0.8333, 0.1667, 0.3741], ["C", 0.1667, 0.6667, 0.3605], ["C", 0.3333, 0.0, 0.3605], ["C", 0.1667, 0.1667, 0.3605], ["C", 0.3333, 0.5, 0.3605], ["C", 0.5, 0.8333, 0.3605], ["C", 0.5, 0.3333, 0.3605], ["C", 0.6667, 0.6667, 0.3605], ["C", 0.8333, 0.0, 0.3605], ["C", 0.6667, 0.1667, 0.3605], ["C", 0.8333, 0.5, 0.3605], ["C", 0.0, 0.8333, 0.3605], ["C", 0.0, 0.3333, 0.3605], ["H", 0.1667, 0.6667, 0.3374], ["H", 0.3333, 0.0, 0.3374], ["H", 0.1667, 0.1667, 0.3374], ["H", 0.3333, 0.5, 0.3374], ["H", 0.5, 0.8333, 0.3374], ["H", 0.5, 0.3333, 0.3374], ["H", 0.6667, 0.6667, 0.3374], ["H", 0.8333, 0.0, 0.3374], ["H", 0.6667, 0.1667, 0.3374], ["H", 0.8333, 0.5, 0.3374], ["H", 0.0, 0.8333, 0.3374], ["H", 0.0, 0.3333, 0.3374], ["Si", 0.9969, 0.5016, 0.9986], ["Si", 0.1696, 0.8347, 0.9985], ["Si", 0.9994, 0.9956, 0.9985], ["Si", 0.1669, 0.3338, 0.0017], ["Si", 0.336, 0.6678, 0.9988], ["Si", 0.3334, 0.1653, 0.0], ["Si", 0.4991, 0.4999, 0.0019], ["Si", 0.6679, 0.8357, 0.0002], ["Si", 0.5023, 0.003, 0.9987], ["Si", 0.67, 0.3347, 0.001], ["Si", 0.8321, 0.6654, 0.001], ["Si", 0.8328, 0.1653, 0.0004], ["C", 0.1672, 0.6654, 0.0119], ["C", 0.3353, 0.0007, 0.013], ["C", 0.1648, 0.1643, 0.0133], ["C", 0.3332, 0.5004, 0.0145], ["C", 0.5006, 0.8356, 0.0131], ["C", 0.5019, 0.3337, 0.0135], ["C", 0.666, 0.6673, 0.0137], ["C", 0.8354, 0.0006, 0.0129], ["C", 0.6685, 0.1676, 0.014], ["C", 0.8339, 0.5008, 0.0143], ["C", 0.0004, 0.8323, 0.0132], ["C", 0.9992, 0.3346, 0.0126], ["Si", 0.1667, 0.6662, 0.0535], ["Si", 0.3337, 0.9999, 0.0538], ["Si", 0.1658, 0.1653, 0.0541], ["Si", 0.3333, 0.5004, 0.0547], ["Si", 0.4997, 0.8339, 0.0539], ["Si", 0.5004, 0.3333, 0.0544], ["Si", 0.6663, 0.6667, 0.0545], ["Si", 0.8338, 0.0001, 0.0541], ["Si", 0.6668, 0.1665, 0.0544], ["Si", 0.8339, 0.5002, 0.0546], ["Si", 0.0004, 0.8335, 0.054], ["Si", 0.9997, 0.3339, 0.0541], ["C", 0.1667, 0.5, 0.0678], ["C", 0.3333, 0.8333, 0.0678], ["C", 0.1667, 1.0, 0.0678], ["C", 0.3333, 0.3333, 0.0678], ["C", 0.5, 0.6667, 0.0678], ["C", 0.5, 0.1667, 0.0678], ["C", 0.6667, 0.5, 0.0678], ["C", 0.8333, 0.8333, 0.0678], ["C", 0.6667, 1.0, 0.0678], ["C", 0.8333, 0.3333, 0.0678], ["C", 0.0, 0.6667, 0.0678], ["C", 0.0, 0.1667, 0.0678], ["Si", 0.1667, 0.5, 0.1087], ["Si", 0.3333, 0.8333, 0.1087], ["Si", 0.1667, 1.0, 0.1087], ["Si", 0.3333, 0.3333, 0.1087], ["Si", 0.5, 0.6667, 0.1087], ["Si", 0.5, 0.1667, 0.1087], ["Si", 0.6667, 0.5, 0.1087], ["Si", 0.8333, 0.8333, 0.1087], ["Si", 0.6667, 1.0, 0.1087], ["Si", 0.8333, 0.3333, 0.1087], ["Si", 0.0, 0.6667, 0.1087], ["Si", 0.0, 0.1667, 0.1087], ["C", 0.1667, 0.6667, 0.1223], ["C", 0.3333, 0.0, 0.1223], ["C", 0.1667, 0.1667, 0.1223], ["C", 0.3333, 0.5, 0.1223], ["C", 0.5, 0.8333, 0.1223], ["C", 0.5, 0.3333, 0.1223], ["C", 0.6667, 0.6667, 0.1223], ["C", 0.8333, 0.0, 0.1223], ["C", 0.6667, 0.1667, 0.1223], ["C", 0.8333, 0.5, 0.1223], ["C", 0.0, 0.8333, 0.1223], ["C", 0.0, 0.3333, 0.1223], ["Si", 0.1667, 0.6667, 0.1631], ["Si", 0.3333, 0.0, 0.1631], ["Si", 0.1667, 0.1667, 0.1631], ["Si", 0.3333, 0.5, 0.1631], ["Si", 0.5, 0.8333, 0.1631], ["Si", 0.5, 0.3333, 0.1631], ["Si", 0.6667, 0.6667, 0.1631], ["Si", 0.8333, 0.0, 0.1631], ["Si", 0.6667, 0.1667, 0.1631], ["Si", 0.8333, 0.5, 0.1631], ["Si", 0.0, 0.8333, 0.1631], ["Si", 0.0, 0.3333, 0.1631], ["C", 1.0, 0.5, 0.1765], ["C", 0.1667, 0.8333, 0.1765], ["C", 0.0, 0.0, 0.1765], ["C", 0.1667, 0.3333, 0.1765], ["C", 0.3333, 0.6667, 0.1765], ["C", 0.3333, 0.1667, 0.1765], ["C", 0.5, 0.5, 0.1765], ["C", 0.6667, 0.8333, 0.1765], ["C", 0.5, 1.0, 0.1765], ["C", 0.6667, 0.3333, 0.1765], ["C", 0.8333, 0.6667, 0.1765], ["C", 0.8333, 0.1667, 0.1765], ["Si", 1.0, 0.5, 0.2174], ["Si", 0.1667, 0.8333, 0.2174], ["Si", 0.0, 0.0, 0.2174], ["Si", 0.1667, 0.3333, 0.2174], ["Si", 0.3333, 0.6667, 0.2174], ["Si", 0.3333, 0.1667, 0.2174], ["Si", 0.5, 0.5, 0.2174], ["Si", 0.6667, 0.8333, 0.2174], ["Si", 0.5, 1.0, 0.2174], ["Si", 0.6667, 0.3333, 0.2174], ["Si", 0.8333, 0.6667, 0.2174], ["Si", 0.8333, 0.1667, 0.2174], ["C", 0.1667, 0.6667, 0.231], ["C", 0.3333, 0.0, 0.231], ["C", 0.1667, 0.1667, 0.231], ["C", 0.3333, 0.5, 0.231], ["C", 0.5, 0.8333, 0.231], ["C", 0.5, 0.3333, 0.231], ["C", 0.6667, 0.6667, 0.231], ["C", 0.8333, 0.0, 0.231], ["C", 0.6667, 0.1667, 0.231], ["C", 0.8333, 0.5, 0.231], ["C", 0.0, 0.8333, 0.231], ["C", 0.0, 0.3333, 0.231], ["H", 0.1667, 0.6667, 0.2541], ["H", 0.3333, 0.0, 0.2541], ["H", 0.1667, 0.1667, 0.2541], ["H", 0.3333, 0.5, 0.2541], ["H", 0.5, 0.8333, 0.2541], ["H", 0.5, 0.3333, 0.2541], ["H", 0.6667, 0.6667, 0.2541], ["H", 0.8333, 0.0, 0.2541], ["H", 0.6667, 0.1667, 0.2541], ["H", 0.8333, 0.5, 0.2541], ["H", 0.0, 0.8333, 0.2541], ["H", 0.0, 0.3333, 0.2541], ["Al", 0.3253, 0.3288, 0.9522], ["O", 0.0184, 0.6779, 0.6711], ["Al", 0.8051, 0.51, 0.942], ["O", 0.5251, 0.027, 0.964], ["Al", 0.7524, 0.0743, 0.8214], ["O", 0.4944, 0.0472, 0.7687], ["O", 0.9355, 0.6486, 0.9156], ["O", 0.4987, 0.4969, 0.6265], ["O", 0.9043, 0.72, 0.7416], ["O", 0.6367, 0.4944, 0.6684], ["O", 0.703, 0.3815, 0.7685], ["Al", 0.9733, 0.9735, 0.8031], ["O", 0.2208, 0.2306, 0.7315], ["Al", 0.6611, 0.1592, 0.6492], ["O", 0.1733, 0.6048, 0.7243], ["O", 0.0192, 0.5069, 0.6283], ["O", 0.303, 0.864, 0.8137], ["Zn", 0.0752, 0.8508, 0.763], ["Al", 0.3902, 0.5278, 0.8523], ["O", 0.8845, 0.9293, 0.7712], ["O", 0.0934, 0.18, 0.8651], ["Al", 0.656, 0.293, 0.7019], ["O", 0.7635, 0.9227, 0.719], ["O", 0.1753, 0.3385, 0.9658], ["Al", 0.5239, 0.4802, 0.9064], ["O", 0.5911, 0.9268, 0.8138], ["Al", 0.1228, 0.5178, 0.8584], ["O", 0.8279, 0.6832, 0.865], ["O", 0.7257, 0.2209, 0.9131], ["O", 0.6165, 0.5181, 0.8151], ["O", 0.6398, 0.8056, 0.628], ["O", 0.336, 0.1916, 0.6271], ["O", 0.2491, 0.0528, 0.7686], ["O", 0.1995, 0.5437, 0.6719], ["O", 0.0411, 0.8527, 0.8075], ["O", 0.2249, 0.7952, 0.7609], ["O", 0.4395, 0.1973, 0.8129], ["O", 0.4942, 0.6873, 0.672], ["O", 0.8429, 0.9531, 0.8983], ["Al", 0.3658, 0.366, 0.7083], ["O", 0.7954, 0.1541, 0.8579], ["O", 0.1105, 0.3997, 0.7686], ["O", 0.6366, 0.3102, 0.6264], ["Zn", 0.0146, 0.3598, 0.9437], ["Al", 0.6704, 0.1747, 0.9478], ["O", 0.4852, 0.2993, 0.7209], ["O", 0.028, 0.1736, 0.672], ["O", 0.3482, 0.6518, 0.8378], ["O", 0.6434, 0.6338, 0.7511], ["Al", 0.9232, 0.5907, 0.8786], ["O", 0.9713, 0.4902, 0.9625], ["O", 0.4815, 0.4984, 0.9651], ["O", 0.3826, 0.5297, 0.722], ["Al", 0.3277, 0.1443, 0.7364], ["O", 0.3344, 0.8337, 0.6694], ["O", 0.2411, 0.4693, 0.8771], ["O", 0.3263, 0.3745, 0.8302], ["O", 0.8186, 0.1832, 0.6273], ["Al", 0.797, 0.8139, 0.7433], ["O", 0.1697, 0.9986, 0.6691], ["Zn", 0.3279, 0.4985, 0.6488], ["Zn", 0.8257, 0.5067, 0.6569], ["O", 0.5302, 0.5119, 0.8689], ["Al", 0.3321, 0.9984, 0.6779], ["Al", 0.6404, 0.9811, 0.7107], ["Al", 0.3351, 0.6515, 0.7004], ["Al", 0.4191, 0.784, 0.8106], ["O", 0.826, 0.6514, 0.9658], ["O", 0.9891, 0.9787, 0.9627], ["O", 0.5619, 0.6582, 0.9152], ["Al", 0.1107, 0.7397, 0.8171], ["Zn", 0.9992, 0.5982, 0.7097], ["O", 0.6664, 0.828, 0.9649], ["Al", 0.169, 0.6728, 0.6498], ["Zn", 0.9887, 0.3198, 0.6553], ["O", 0.7858, 0.3104, 0.6727], ["O", 0.3798, 0.6699, 0.7767], ["O", 0.8775, 0.008, 0.8308], ["Zn", 0.8914, 0.0442, 0.937], ["O", 0.3347, 0.6904, 0.6258], ["O", 0.5231, 0.9987, 0.6266], ["O", 0.6888, 0.3364, 0.9651], ["Al", 0.457, 0.3636, 0.8065], ["Al", 0.0051, 0.8325, 0.6514], ["O", 0.6711, 0.1556, 0.7261], ["O", 0.1407, 0.8065, 0.6266], ["Al", 0.6634, 0.6721, 0.6546], ["Al", 0.6832, 0.5261, 0.8489], ["Al", 0.8988, 0.0668, 0.8685], ["O", 0.0237, 0.2347, 0.9164], ["O", 0.3372, 0.3454, 0.9144], ["Al", 0.1885, 0.2848, 0.7663], ["O", 0.8082, 0.2171, 0.7931], ["O", 0.1681, 0.32, 0.627], ["Al", 0.7464, 0.5335, 0.7471], ["O", 0.1045, 0.1693, 0.7978], ["O", 0.3294, 0.0035, 0.7166], ["Al", 0.3635, 0.0359, 0.7954], ["O", 0.507, 0.1726, 0.6719], ["O", 0.3577, 0.6657, 0.964], ["O", 0.827, 0.1655, 0.9637], ["O", 0.4648, 0.8357, 0.7215], ["Al", 0.5157, 0.6796, 0.9499], ["O", 0.6422, 0.0002, 0.6727], ["O", 0.3801, 0.3992, 0.7744], ["O", 0.9779, 0.4463, 0.8848], ["Al", 0.1897, 0.6097, 0.7627], ["Al", 0.4582, 0.5751, 0.7579], ["Al", 0.1663, 0.1591, 0.6512], ["O", 0.8385, 0.8071, 0.6703], ["Al", 0.4954, 0.3346, 0.649], ["Al", 0.5015, 0.8394, 0.6501], ["O", 0.7891, 0.4686, 0.7157], ["Al", 0.3798, 0.911, 0.7418], ["O", 0.1731, 0.8395, 0.9642], ["O", 0.0271, 0.997, 0.6271], ["Zn", 0.0095, 0.8077, 0.9445], ["Al", 0.9845, 0.3867, 0.7958], ["Zn", 0.8731, 0.9927, 0.6811], ["Zn", 0.7566, 0.7496, 0.8961], ["Al", 0.1744, 0.3024, 0.895], ["O", 0.0749, 0.6556, 0.8514], ["O", 0.0562, 0.5802, 0.793], ["O", 0.0602, 0.3787, 0.8297], ["O", 0.3362, 0.322, 0.6715], ["Al", 0.6727, 0.2067, 0.7648], ["O", 0.3364, 0.1858, 0.9652], ["O", 0.7559, 0.4187, 0.8616], ["O", 0.8336, 0.6738, 0.6272], ["Al", 0.7959, 0.295, 0.88], ["O", 0.6588, 0.4564, 0.9184], ["Al", 0.1403, 0.2654, 0.8306]]}, "definitions": "The barrier for holes is the channel's valence edge less the insulator's, and that for electrons is the insulator's conduction edge less the channel's. By our own rule, the glass's valence edge passes over one filled level for every 20 anions, which in oxides usually puts it 0.2 to 0.7 eV under the highest, and with nitrogen can put it further. Its conduction edge passes over up to as many empty levels that are spread over fewer than ten atoms.", "run_times": ["r²SCAN and HSE06 on the channel's crystal (8 atoms): 8 s on 16 vCPUs (Intel Xeon).", "melt, quench and vibrations of the glass with PET-MAD, 6 runs (132 atoms): 2,350 to 3,470 s each on 4 vCPUs (AMD EPYC).", "r²SCAN relaxation of the glass in the DFT code, 6 runs (132 atoms): 108 to 522 s each on 16 vCPUs (AMD EPYC, Intel Xeon).", "levels of the glass in the DFT code, once with HSE06 and twice with dielectric-dependent PBE0, 6 runs (132 atoms): 245 to 534 s each on 16 vCPUs (AMD EPYC, Intel Xeon).", "melt and quench of the insulator on the channel with PET-MAD, 10 runs (300 atoms): 749 to 1,697 s each on 16 vCPUs (AMD EPYC, Intel Xeon).", "r²SCAN relaxation of the stack in the DFT code, 10 runs (396 atoms): 155 to 373 s each on 16 vCPUs (AMD EPYC, Intel Xeon)."]}